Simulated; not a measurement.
{"formula": "ZnVO3F", "space_group": "P2_1/m", "property": "band gap under pressure", "method": {"name": "r²SCAN, from cells of slightly less and more volume with the shape and atoms relaxed, at 0 K", "program": "dft", "known_error": "In our tests of r²SCAN on nine mostly stiff crystals without moments, the gap's dE/d ln V was on average 1.0 eV from the measured one and its dE/dP 7 meV per GPa, though a soft crystal's error per GPa can be many times that."}, "notes": ["The remaining notes are on the crystal's structure and ground state.", "In our tests on thirteen oxides of pentavalent V, the gap in r²SCAN was from 13% narrower than the measured one to 30% wider, and more often wider."], "values": {"gap_slope_with_pressure_meV_per_GPa": -20.6, "gap_slope_with_log_volume_eV": 2.53, "least_direct_gap_slope_with_log_volume_eV": 2.22, "hydrostatic_bulk_modulus_GPa": 123}, "structure": {"cell": {"a": 6.295, "b": 3.408, "c": 6.534, "beta": 111.3}, "sites": [["Zn", "2e", 0.1566, 0.25, 0.2056], ["V", "2e", 0.3214, 0.25, 0.7804], ["O", "2e", 0.0958, 0.25, 0.8798], ["O", "2e", 0.1893, 0.25, 0.5165], ["O", "2e", 0.5835, 0.25, 0.147], ["F", "2e", 0.6437, 0.25, 0.7385]], "relaxed_in": "r²SCAN", "starting_structure": "a calculated one from the Open Quantum Materials Database"}, "ground_state": {"method": "r²SCAN", "program": "dft", "energy_above_hull_meV_per_atom": 16, "band_gap_eV": 2.79, "magnetic_order": "none"}, "notes_on_the_results": {"notes": ["With 2% less and more volume (steps of 0.02 in ln V), and the shape and atoms relaxed, the pressure changes by +2.59 and −2.33 GPa, which is a bulk modulus of 123 GPa. Each 1% of volume changes a by 0.47%, b by 0.11% and c by 0.30%, and the angles too.", "The r²SCAN gap changes by −47 meV when squeezed and by +54 meV when stretched, so dE/d ln V is 2.53 eV and dE/dP is −20.6 meV per GPa.", "The least direct gap changes by −43 meV when squeezed and by +46 meV when stretched, so its dE/d ln V is 2.22 eV and its dE/dP is −18.0 meV per GPa.", "The remaining notes are on the crystal's structure and ground state.", "The crystal's relaxation began in space group P-1 with 12 atoms in the primitive cell, and ended within 0.03 Å of the higher symmetry of space group P2_1/m."]}, "run_times": {"this_property": ["r²SCAN relaxation in a fixed cell, 11 runs (12 atoms, 300 k-points): from 8 s (1 step) to 26 s (7 steps) on 16 vCPUs (AMD EPYC), summing to 3.5 min.", "r²SCAN single point with band energies, 3 runs (12 atoms): from 6 s (80 k-points, bands at 108 k-points) to 7 s (72 k-points, bands at 123 k-points) on 16 vCPUs (AMD EPYC), summing to 20 s.", "Together these used 62 vCPU-minutes."]}}